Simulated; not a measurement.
{"step": "Ru(CH3C(CH2)CH3)F4* → RuF4* + CH3C(CH2)CH3*", "face": "RuAl(100)", "about": "Part of a network of reactions for the thermal atomic layer deposition of RuAl on itself. The slab was cut from the crystal at rev-vdW-DF2's lattice (a = 2.993 Å), and is 8.8 Å thick, with its lowest 57% of atoms held and Al outermost. In rev-vdW-DF2 it had the lowest surface energy of 8 endings of 5 low-index faces that aren't polar, each in its smallest cell, at chemical potentials midway between those of the film's equilibria with its two neighbouring solids. In rev-vdW-DF2's tests of this slab with Cl, CO and an adatom, a finer k-mesh than the energies' moved an energy of adsorption by up to 0.02 eV (0.9%), a wider cell (where the site was the same) by 0.02 eV (0.9%), and more held layers by 0.02 eV (1.2%), where the percentages are of those energies' mean size.", "method": "Plane-wave PAW DFT in our DFT code. rev-vdW-DF2 made the structures and vibrations, from starts that learned potentials proposed, and r²SCAN+rVV10, optB88-vdW and RPBE are single points on those structures. optB88-vdW is close kin to rev-vdW-DF2, so their agreement shows little, and RPBE has no dispersion, so it binds large fragments too weakly. A star marks what is adsorbed. Each fragment is alone in its cell on a clean face, where a film that grows is crowded and rough. Energies are electronic, with no zero-point energy unless they say so. The slab is Al48Ru36, with its lowest 48 atoms held, in a cell of 1.07 nm² by 27.5 Å, with a dipole correction. Its k-mesh is 2×2 shifted for structures and 3×3 for energies, which are extrapolated from a Gaussian smearing of 0.2 eV. Each energy had a search for lower electronic states. rev-vdW-DF2's also tested for a magnet, and the other methods have spin only where it found one. Wavenumbers are with the slab held still, so by the reduced mass the stretch of a bond to one of its atoms is too low, by up to about half where that atom is much the lighter. Reactants and products are each at their lowest found, and apart, from runs that aren't among those timed here. Atoms count as bonded within 1.22 times the sum of their covalent radii plus 0.1 Å, and hollows of different stacking aren't told apart.", "search": "The learned potential PET-MAD began 64 scans, and refined the lowest, which it also tried at 24 other places. Another learned potential climbed from 32 copies of the lowest tops. DFT tried 4 of the lowest paths, and a lower one may exist. Moves between sites and conformers are taken to be faster than the step. One calculator jumped between all these structures, which is the likely cause of any warning on its trajectory's energy.", "known_errors": ["Against 15 barriers of small molecules on Ru, Rh, Ir and NiAl, derived from measurements (three are those of functionals that match molecular beams, one of them RPBE), the mean absolute error was 0.41 eV (46% of the mean size) in rev-vdW-DF2, 0.50 (55%) in r²SCAN+rVV10, 0.35 (39%) in optB88-vdW and 0.16 (18%) in RPBE. On average rev-vdW-DF2 put the 7 from the gas 0.56 eV (77%) too low, the 5 splittings on the surface 0.29 eV (31%) too low and the 3 recombinations 0.28 eV (22%) too high. In rev-vdW-DF2, 29 differences between them of over 0.2 eV (0.87 on average) were 58% off, and 86% had the right sign. So rev-vdW-DF2 missed our pass mark (0.2 eV and 25%, with differences under 50% off and 85% right in sign). RPBE met it. Trends between faces are barely tested. No measured case had a halogen, a precursor or a large ligand, or was on Mo or a silicide.", "In all 26 whole reactions that were checked against tabulated enthalpies (of metal halides, carbonyls and RuO₄), all four methods put the way from the gaseous precursor to the film too far uphill, by a mean 1.6 to 1.9 eV a molecule (47% to 57% of the mean size). Their spread doesn't show this error, and how it's shared among the steps is unknown.", "A random 162 steps were searched again on PET-MAD alone, about three times as hard and from another seed. In rev-vdW-DF2 its top was over 0.1 eV lower (about 14% of a typical barrier) in 24, and that much higher in 11. Only 10 of the lower ones were converged saddles that lead to the products, and those were at most 0.5 eV lower.", "As a test of the program alone, VASP made r²SCAN+rVV10 single points on the same structures for 1099 steps of smaller fragments without spin. Its barriers differed from our DFT code's by a mean 0.004 eV (0.6% of their mean size), and by at most 0.03."], "outcome": "On the lowest proposed path DFT couldn't converge this step's saddle, so the barrier is only an estimate, which may be too high or too low. The top is no stationary point: DFT relaxed it with its reacting coordinates held where PET-MAD's path was highest, and with springs on any other bond within the adsorbate that was about to part. ", "reaction_energy_eV": {"rev-vdW-DF2": 0.42, "r²SCAN+rVV10": 0.77, "optB88-vdW": 0.38, "RPBE": 0.46, "range": "0.39 eV, 77% of their mean size (0.39 eV without RPBE)", "signs": "agree"}, "in_rev-vdW-DF2": {"apart": {"Ru(CH3C(CH2)CH3)F4*": "Ru to 4 Al; F to 1 Al (×4)", "RuF4*": "Ru to 4 Al and 1 Ru; F to 1 Al (×4)", "CH3C(CH2)CH3*": "C to 1 Al (×2)"}, "at_the_top": {"bonds_to_the_slab_Å": {"Ru1–Al(s)": [2.73, 2.74, 2.74, 2.74], "Ru1–Ru(s)": [3.04], "F14–Al(s)": [1.78], "F15–Al(s)": [1.79], "F16–Al(s)": [1.79], "F17–Al(s)": [1.78]}, "own_bonds_Å": {"C2–C5": 1.34, "C5–C6": 1.5, "C5–C10": 1.5, "Ru1–F14": 2.12, "Ru1–F15": 2.11, "Ru1–F16": 2.11, "Ru1–F17": 2.11}, "bader_charge_e": -2.87, "bader_charges_e": {"Ru1": 0.45, "C2": -0.08, "C5": 0.01, "C6": 0.02, "C10": 0.02, "F14": -0.83, "F15": -0.83, "F16": -0.83, "F17": -0.83}, "work_function_eV": {"clean": 3.36, "with_it": 4.07}, "d_band_centre_of_the_bonded_atoms_when_clean_eV": -1.24, "largest_move_of_a_slab_atom_Å": 0.16, "wavenumbers_cm-1": "16i 20 49 60 66 74 84 110 125 139 178 185 188 195 219 362 367 371 372 376 427 435 444 444 455 462 686 804 856 933 962 978 1050 1061 1261 1347 1356 1387 1413 1429 1433 1449 1645 2900 2926 2951 2973 3009 3025 3036 3106", "structure_Å": "Ru1 0.00 0.00 1.84; C2 1.85 3.77 3.59; H3 2.64 4.45 3.27; H4 0.82 4.11 3.47; C5 2.13 2.58 4.13; C6 3.54 2.09 4.30; H7 4.27 2.82 3.93; H8 3.68 1.14 3.75; H9 3.76 1.88 5.36; C10 1.05 1.65 4.63; H11 1.16 1.49 5.72; H12 1.16 0.65 4.17; H13 0.05 2.04 4.43; F14 2.08 0.37 1.92; F15 -2.07 -0.40 1.94; F16 0.43 -2.06 1.94; F17 -0.47 2.06 1.92; Ru(s) -0.01 -0.01 -1.19; Al(s) -2.11 -0.42 0.16; Al(s) 0.42 -2.11 0.16; Al(s) 2.10 0.42 0.13; Al(s) -0.43 2.10 0.14"}}, "run_times": ["a search for a fragment's poses with the learned potential PET-MAD (101 atoms): 706 s on 16 vCPUs (AMD EPYC).", "a search for a step's saddles with the learned potential PET-MAD (101 atoms): 3,462 s on 16 vCPUs (Intel Xeon).", "rev-vdW-DF2 search for a saddle and its ends in our DFT code, with the learned potential PET-MAD choosing the steps (101 atoms): 8,298 s on 16 vCPUs (Intel Xeon).", "rev-vdW-DF2 relaxation of a slab in our DFT code (84 atoms): 28 s on 16 vCPUs (AMD EPYC).", "rev-vdW-DF2 single point on a slab in our DFT code, with a search for lower electronic states, 3 runs (84 to 101 atoms): 16 to 811 s each on 16 vCPUs (AMD EPYC, Intel Xeon).", "r²SCAN+rVV10 single point on a slab in our DFT code, with a search for lower electronic states, 2 runs (84 to 101 atoms): 105 to 327 s each on 16 vCPUs (AMD EPYC, Intel Xeon).", "optB88-vdW single point on a slab in our DFT code, with a search for lower electronic states, 2 runs (84 to 101 atoms): 30 to 59 s each on 16 vCPUs (AMD EPYC).", "RPBE single point on a slab in our DFT code, with a search for lower electronic states, 2 runs (84 to 101 atoms): 25 to 39 s each on 16 vCPUs (AMD EPYC).", "searches for saddles and their ends with a learned potential, and not DFT (101 atoms): 37 s on one shared H100.", "rev-vdW-DF2 force constants of an adsorbate by finite differences in our DFT code, 3 runs (101 atoms): 600 to 1,647 s each on 16 vCPUs (AMD EPYC, Intel Xeon)."]}